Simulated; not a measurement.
{"formula": "PdPt2Ga2", "space_group": "R-3m", "property": "electric field gradients and quadrupole couplings", "method": {"name": "r²SCAN", "program": "our DFT code", "known_error": "These runs use's own PAW data, which differ from the ground state's."}, "notes": ["The gradients are for atoms at rest. Vzz is the tensor's principal value of largest size. A coupling is the size of eQVzz/h, for the isotope's tabulated quadrupole moment Q (Stone, IAEA, INDC(NDS)-0833, 2021).", "Spin–orbit coupling is left out, which can move the gradients at and beside Pt. In our tests it moved some heavy elements' by next to nothing, and Bi's in Bi₂Se₃ by over half.", "We haven't compared a gradient at Pt with measurement, so the known error doesn't cover it."], "caution": "Some of these results are doubtful; see the notes after them.", "structure": {"cell": {"a": 4.222, "c": 14.505}, "sites": [["Pd", "3a", 0, 0, 0], ["Pt", "6c", 0, 0, 0.2188], ["Ga", "6c", 0, 0, 0.4013]], "relaxed_in": "r²SCAN", "starting_structure": "a calculated one from the Alexandria database"}, "values": {"sites": {"Pd": {"Vzz_1e21_V_per_m2": -2.56, "asymmetry": 0.0, "isotope": "105Pd", "quadrupole_coupling_size_MHz": 40.9, "highest_NQR_line_MHz": 12.3}, "Pt": {"Vzz_1e21_V_per_m2": 3.62, "asymmetry": 0.0, "Vzz_axis": "along c (towards a neighbouring Ga)"}, "Ga": {"Vzz_1e21_V_per_m2": 6.98, "asymmetry": 0.0, "isotope": "69Ga", "quadrupole_coupling_size_MHz": 28.9, "highest_NQR_line_MHz": 14.4}}}, "ground_state": {"method": "r²SCAN", "program": "our DFT code", "energy_above_hull_meV_per_atom": 58, "magnetic_order": "none"}, "notes_on_the_results": {"notes": ["By Löwdin's projections in our DFT code, Pt's d orbitals hold 9.05 electrons, and dxy + dx²−y² − (dxz + dyz)/2 − dz² is −0.04, with z along the axis of Vzz. These counts move charge from anions to cations, so they compare only between sites with like neighbours, and to about 0.03 electron. A positive imbalance makes Vzz more positive, but uneven p orbitals, which aren't counted, often outweigh it.", "The gradient at Pd and Pt is what is left of large parts that cancel. In our repeats of gradients over 0.3 × 10²¹ V/m² that passed our other checks, our DFT code's and VASP's sizes differed by over a quarter at 3 of 36 sites of Pd.", "At Pd and Ga, a coarser mesh of k-points may change the gradient by up to a quarter, or by 0.04 × 10²¹ V/m² where it is small."]}, "run_times": {"this_property": ["Our DFT code, r²SCAN single point with electric field gradients (5 atoms, 5,600 k-points): 30 s on 4 vCPUs (Intel Xeon).", "Our DFT code, r²SCAN single point with electric field gradients on a coarser k-mesh as a check (5 atoms, 2,560 k-points): 40 s on 4 vCPUs (Intel Xeon).", "Our DFT code, r²SCAN single point (5 atoms, 1,372 k-points): 21 s on 4 vCPUs (Intel Xeon).", "Together these used 6.1 vCPU-minutes."]}}